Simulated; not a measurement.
{"formula": "Sb3O4F", "space_group": "P2_1/c", "property": "relaxed structure and formation energy", "method": {"name": "r²SCAN", "program": "our DFT code", "known_error": "On oxides and halides in our tests, it missed measured formation enthalpies by 0.07 eV per atom and volumes by 1% on average. Its competing phases and elements may have used any of our builds. Put on one zero, their energies agreed within 0.13 meV per atom in nine of ten, but about one magnetic run in fifty ended in another state."}, "notes": ["A learned potential took the relaxation's first steps, and DFT finished it. No distortion of lower symmetry was looked for, except any that an order of spins or orbitals brings, so the crystal may be unstable against one.", "The values with spin–orbit coupling rest on a further run, with no atom moved. All the others leave it out. In our tests on six compounds, our DFT code and VASP differed by 0.01 eV per atom on average in the coupling's effect on the formation energy.", "The hull is built from a list of measured and predicted phases of these elements, in the same method. Most of those were relaxed by a learned potential and then loosely by DFT, which in a few left the potential's cell as it was.", "A label such as Sb1 counts that element's sites, in the structure's order.", "The formation energy is relative to rhombohedral Sb, O₂ molecules and F₂ molecules.", "The gap in r²SCAN is typically 20 to 30% too narrow, by our tests."], "values": {"formation_energy_eV_per_atom": -1.601, "energy_above_hull_meV_per_atom": 0, "cohesive_energy_eV_per_atom": 4.09, "band_gap_eV": 3.33, "gap_is_direct": true, "least_direct_gap_eV": 3.33, "density_g_per_cm3": 5.36, "volume_Å3_per_atom": 17.35, "magnetic_order": "none", "formation_energy_with_spin_orbit_eV_per_atom": -1.587, "band_gap_with_spin_orbit_eV": 3.3, "least_direct_gap_with_spin_orbit_eV": 3.3, "dimensions_of_bonding": 3, "is_polar": false, "nearest_neighbours_Å": {"Sb–O": 1.97, "Sb–F": 2.07}, "neighbours": {"Sb1": "4 O (1 at 2.00, 2 at 2.01 and 1 at 2.64 Å) and 1 F at 2.63 Å [SbO₃ trigonal pyramid]", "Sb2": "3 O (1 at 1.97 and 2 at 1.98 Å) [SbO₃ trigonal pyramid]", "Sb3": "4 O (3 at 1.97 to 2.28 and 1 at 2.71 Å) and 1 F at 2.07 Å", "O1 and O3": "3 Sb (2 at 1.97 to 2.01 and 1 at 2.64 to 2.71 Å, the nearest two 118 to 131° apart)", "O2": "2 Sb at 1.98 Å (122° apart)", "O4": "3 Sb (1 at 2.01, 1 at 2.04 and 1 at 2.28 Å)", "F": "2 Sb at 2.07 and 2.63 Å (95° apart)"}, "shortest_distances_of_other_pairs_Å": {"Sb–Sb": 3.4}, "lowest_mixture_of_other_formulas": [{"formula": "Sb2O3", "space_group": "Fd-3m", "share_of_atoms": 0.625, "formation_energy_eV_per_atom": -1.406, "structure_is_from": "the Materials Project"}, {"formula": "SbOF", "space_group": "Pnma", "share_of_atoms": 0.375, "formation_energy_eV_per_atom": -1.909, "structure_is_from": "the Materials Project"}], "energy_above_that_mixture_meV_per_atom": -6}, "structure": {"cell": {"a": 5.657, "b": 4.788, "c": 20.553, "beta": 94.27}, "sites": [["Sb", "4e", 0.1825, 0.0715, 0.0811], ["Sb", "4e", 0.2092, 0.0587, 0.7348], ["Sb", "4e", 0.3102, 0.5186, 0.9282], ["O", "4e", 0.1045, 0.1231, 0.6423], ["O", "4e", 0.0937, 0.6689, 0.7301], ["O", "4e", 0.1173, 0.6968, 0.4689], ["O", "4e", 0.3775, 0.1685, 0.5297], ["F", "4e", 0.3972, 0.6819, 0.3613]], "relaxed_in": "r²SCAN", "before_relaxation": {"source": "a calculated one from the Materials Cloud three-dimensional crystals database, as copied in the data set Massive Atomic Diversity", "space_group": "P2_1/c", "cell": {"a": 5.668, "b": 4.66, "c": 20.244, "beta": 95.43}, "sites": [["Sb", "4e", 0.1863, 0.053, 0.08], ["Sb", "4e", 0.2098, 0.0603, 0.7348], ["Sb", "4e", 0.306, 0.5197, 0.9266], ["O", "4e", 0.096, 0.1177, 0.6395], ["O", "4e", 0.0999, 0.6497, 0.7297], ["O", "4e", 0.1241, 0.6814, 0.4706], ["O", "4e", 0.3762, 0.1727, 0.5286], ["F", "4e", 0.4022, 0.6644, 0.3589]]}}, "notes_on_the_results": {"notes": ["Through their 4 O and 1 F, Sb1 and Sb3 each share edges with 3 Sb, and corners with 3 Sb (Sb–O–Sb 131 to 132°). Through its 3 O, Sb2 shares corners with 4 Sb (Sb–O–Sb 122 to 132°).", "Another structure of this formula, one from the Materials Project in space group P2/c, lies 21 meV per atom above the crystal.", "No moments survive from a start with parallel spins.", "The band gap is direct, at Γ."]}, "run_times": {"relaxation_and_ground_state": ["The learned potential PET-MAD, first guess at the structure, which DFT may not use (32 atoms): 11 s on 4 vCPUs (Intel Xeon).", "Our DFT code, r²SCAN single point, 2 runs (32 atoms): 10 s (16 k-points, spin-polarised) and 16 s (84 k-points) on 16 vCPUs (AMD EPYC).", "Our DFT code, r²SCAN single point (32 atoms, 12 k-points): 16 s on 4 vCPUs (AMD EPYC).", "Our DFT code, r²SCAN relaxation (32 atoms, 16 k-points, 8 steps): 15 s on 16 vCPUs (AMD EPYC).", "Our DFT code, r²SCAN single point with band energies, 5 runs (32 atoms, 16 k-points): from 8 s (bands at 10 k-points) to 20 s (bands at 55 k-points) on 16 vCPUs, summing to 57 s.", "Our DFT code, r²SCAN+SOC single point with band energies (32 atoms, 12 k-points, bands at 14 k-points): 23 s on 16 vCPUs (AMD EPYC).", "Together these used 34 vCPU-minutes."]}}